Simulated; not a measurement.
{"formula": "La2Pd3CuAs4", "space_group": "P-4m2", "property": "optical response and colour of a metal", "method": {"name": "r²SCAN", "program": "dft", "known_error": "In our tests on 21 metals, its reflectance near 633 nm missed the measured one by 4 percentage points in the median, but by 19 to 28 in copper, TiN and AuAl₂, and in an earlier test by 38 in VN."}, "notes": ["The spectrum is that of independent particles, without local fields or spin–orbit coupling. The free electrons' damping isn't calculated, but taken as 0.1 eV. The transitions between bands are smeared by 0.1 eV, and their lifetimes, which would smooth peaks and dips, are left out.", "A reflectance is a flat surface's at normal incidence, and the colour is that of its mirror reflection in daylight. They and ε are means over polarisations. The film is free-standing and has that mean ε, and the sunlight is AM1.5G. The sphere is far smaller than the wavelength, and a value for a range is a mean over photon energy. The dip is the lowest clear local minimum from 390 to 750 nm, and its place is only rough.", "r²SCAN misplaces the f levels of La, so the transitions from or to them are unreliable.", "The lowest plasmon is taken as the first energy at which ε₁ rises through zero with an ε₂ under 2, or under 5 if that zero is sharp. The strongest peak of energy loss can lie far higher. Over 8 eV ε₁ often grazes zero, so the plasmon can be many eV wide, and another zero could have counted. Its energy hasn't been tested against measurement."], "structure": {"cell": {"a": 4.445, "c": 9.855}, "sites": [["La", "2g", 0, 0.5, 0.2496], ["Pd", "1a", 0, 0, 0], ["Pd", "2g", 0, 0.5, 0.6183], ["Cu", "1b", 0.5, 0.5, 0], ["As", "1c", 0.5, 0.5, 0.5], ["As", "1d", 0, 0, 0.5], ["As", "2g", 0, 0.5, 0.8713]], "relaxed_in": "r²SCAN", "starting_structure": "a calculated one from the Alexandria database"}, "values": {"unscreened_plasma_energy_of_free_electrons_eV": 3.56, "least_unscreened_plasma_energy_over_polarisations_eV": 2.55, "polarisation_of_plasmon_and_onset": "across c", "lowest_plasmon_eV": 14.72, "interband_onset_eV": null, "reflectance_percent": {"450 nm": 47, "550 nm": 46, "633 nm": 42, "650 nm": 41}, "permittivity_at_633_nm": {"ε1": 5.4, "ε2": 13}, "dip_in_reflectance": {"wavelength_nm": 700, "reflectance_percent": 41}, "interband_ε2": {"0.5 eV": 56, "0.75 eV": 44, "1 eV": 25, "1.25 eV": 18, "1.5 eV": 12, "2 eV": 13, "3 eV": 13, "5 eV": 7.9}, "colour_CIELAB": {"L*": 73, "a*": -2, "b*": -2, "C*": 3}, "sunlight_absorbed_by_an_opaque_piece_percent": 47, "daylight_through_a_10_nm_film_percent": 29, "width_of_hyperbolic_range_eV": 0.0, "absorption_of_a_small_sphere_in_water_um2_per_um3": {"400 to 700 nm": 15, "700 to 1350 nm": 8.6}, "mean_interband_ε2_from_800_to_2500_nm": 30}, "ground_state": {"method": "r²SCAN", "program": "dft", "energy_above_hull_meV_per_atom": 20, "magnetic_order": "none"}, "notes_on_the_results": {"notes": ["The free electrons' plasma energy is 3.56 eV (4.0 across c and 2.6 along c). The plasmon is given for light polarised across c, where the crystal conducts best. That polarisation's ε₁ first rises through zero at 1.63 eV, but with an ε₂ of 12 that is too damped to count as a plasmon. The lowest zero that is sharp, or has little loss, is the plasmon at 14.72 eV.", "Up to 8 eV, the mean ε₂ of the transitions between bands has a local peak of 16 at 2.4 eV. For light polarised across c, the ε₂ of the transitions between bands is already over 1 at 0.3 eV, the lowest energy that is looked at, so no onset is given. A clear window, in which it stays under 1 just above the plasmon, is looked for only where the plasmon lies under 5 eV.", "At 633 nm, depending on the polarisation, it reflects 43% across c and 40% along c, a contrast of 3 points.", "Between 0.5 and 5 eV, a small sphere of it in water absorbs with its most prominent peak at 1.56 eV, where its cross-section for each volume is 13 μm² per μm³ and ε is 1.4 + 9.9i for the polarisation that absorbs most. By 5 eV that cross-section has risen further, to 51. The sphere's plasmon needs ε₁ near −3.5 and a small ε₂.", "From 2.78 eV to 3.57 eV, ε₁ is negative for one polarisation and positive for another, and that is the widest of several such stretches. But to count as hyperbolic it has to be larger in size than ε₂ in both, and no such range is 0.05 eV wide. Within that stretch it comes nearest at 3.04 eV, where ε is −1.1 + 12i across c and 2.3 + 13i along c."]}, "run_times": {"this_property": ["r²SCAN single point with independent-particle optics (10 atoms, 294 k-points, 147-point k-mesh for the optics, 175 bands, k·p interpolation between the k-points): 2.3 min on 4 vCPUs (AMD EPYC)."]}}